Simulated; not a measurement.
{"formula": "BaMg2Al2N4", "space_group": "Cm", "property": "infrared spectrum", "method": {"name": "r²SCAN, from the harmonic vibrations at Γ and the Born charges", "program": "our DFT code", "known_error": "In our tests of r²SCAN on 200 measured infrared and Raman lines of 41 crystals, half of the frequencies were within 1.6% and nine in ten within 7%, soft ones worst, but no intensity was compared with a measurement."}, "notes": ["By symmetry, the optical modes are 16A′ + 8A″, seen in both Raman and infrared spectra.", "Only a few kinds of bond are examined in naming a mode's motion, so it may also stretch others.", "The lines are at their harmonic, transverse frequencies. Stability away from Γ wasn't calculated. Intensities are areas, averaged over directions and for a mole of the formula as it's written. A relative one has the largest as 100. Brackets give the direction of the field that is absorbed. Only the main shares of the kinetic energy are given.", "The remaining notes are on the crystal's structure and ground state.", "The gap in r²SCAN is typically 20 to 30% too narrow, by our tests."], "caution": "Some of these results are doubtful; see the notes after them.", "values": {"infrared_active_lines": 24, "strongest_line_cm-1": 593, "its_intensity_km_per_mol": 1254, "total_intensity_km_per_mol": 9256, "highest_polar_longitudinal_frequency_cm-1": 775, "lines": [{"frequency_cm-1": 108, "symmetry": "A″ (∥ b)", "relative_intensity": 9, "raman_active": true, "kinetic_energy": "Ba 54%, N 17%, Al 16%"}, {"frequency_cm-1": 135, "symmetry": "A′ (⊥ b)", "relative_intensity": 13, "raman_active": true, "kinetic_energy": "Ba 48%, N 19%, Mg 18%"}, {"frequency_cm-1": 145, "symmetry": "A′ (⊥ b)", "relative_intensity": 13, "raman_active": true, "kinetic_energy": "Ba 49%, N 19%, Al 17%"}, {"frequency_cm-1": 209, "symmetry": "A′ (⊥ b)", "relative_intensity": 6, "raman_active": true, "kinetic_energy": "N 55%, Mg 30%"}, {"frequency_cm-1": 244, "symmetry": "A′ (⊥ b)", "relative_intensity": 32, "raman_active": true, "kinetic_energy": "Mg 71%, N 17%", "motion": "stretches Mg–N"}, {"frequency_cm-1": 258, "symmetry": "A″ (∥ b)", "relative_intensity": 0, "raman_active": true, "kinetic_energy": "Mg 43%, N 30%, Al 27%"}, {"frequency_cm-1": 309, "symmetry": "A′ (⊥ b)", "relative_intensity": 14, "raman_active": true, "kinetic_energy": "Mg 69%, N 26%"}, {"frequency_cm-1": 324, "symmetry": "A″ (∥ b)", "relative_intensity": 0, "raman_active": true, "kinetic_energy": "Mg 47%, Al 29%, N 24%"}, {"frequency_cm-1": 326, "symmetry": "A″ (∥ b)", "relative_intensity": 0, "raman_active": true, "kinetic_energy": "Al 55%, Mg 24%, N 21%"}, {"frequency_cm-1": 344, "symmetry": "A′ (⊥ b)", "relative_intensity": 25, "raman_active": true, "kinetic_energy": "Al 40%, N 32%, Mg 28%"}, {"frequency_cm-1": 375, "symmetry": "A′ (⊥ b)", "relative_intensity": 10, "raman_active": true, "kinetic_energy": "Al 43%, N 28%, Mg 27%"}, {"frequency_cm-1": 389, "symmetry": "A′ (⊥ b)", "relative_intensity": 9, "raman_active": true, "kinetic_energy": "Al 55%, N 32%"}, {"frequency_cm-1": 473, "symmetry": "A′ (⊥ b)", "relative_intensity": 16, "raman_active": true, "kinetic_energy": "Mg 47%, N 40%", "motion": "stretches Mg–N"}, {"frequency_cm-1": 499, "symmetry": "A′ (⊥ b)", "relative_intensity": 28, "raman_active": true, "kinetic_energy": "N 60%, Al 33%"}, {"frequency_cm-1": 513, "symmetry": "A′ (⊥ b)", "relative_intensity": 79, "raman_active": true, "kinetic_energy": "N 52%, Al 34%"}, {"frequency_cm-1": 540, "symmetry": "A′ (⊥ b)", "relative_intensity": 45, "raman_active": true, "kinetic_energy": "N 58%, Al 28%"}, {"frequency_cm-1": 541, "symmetry": "A″ (∥ b)", "relative_intensity": 71, "raman_active": true, "kinetic_energy": "N 74%, Al 25%", "motion": "stretches Al–N"}, {"frequency_cm-1": 556, "symmetry": "A″ (∥ b)", "relative_intensity": 93, "raman_active": true, "kinetic_energy": "N 69%, Mg 24%", "motion": "stretches Mg–N"}, {"frequency_cm-1": 583, "symmetry": "A″ (∥ b)", "relative_intensity": 23, "raman_active": true, "kinetic_energy": "N 76%, Al 22%", "motion": "stretches Al–N"}, {"frequency_cm-1": 593, "symmetry": "A′ (⊥ b)", "relative_intensity": 100, "raman_active": true, "kinetic_energy": "N 77%", "motion": "stretches Mg–N and Al–N"}, {"frequency_cm-1": 599, "symmetry": "A″ (∥ b)", "relative_intensity": 48, "raman_active": true, "kinetic_energy": "N 71%, Mg 29%", "motion": "stretches Mg–N"}, {"frequency_cm-1": 621, "symmetry": "A′ (⊥ b)", "relative_intensity": 69, "raman_active": true, "kinetic_energy": "N 76%, Al 20%", "motion": "stretches Al–N"}, {"frequency_cm-1": 661, "symmetry": "A′ (⊥ b)", "relative_intensity": 23, "raman_active": true, "kinetic_energy": "N 84%, Al 15%", "motion": "stretches Al–N"}, {"frequency_cm-1": 737, "symmetry": "A′ (⊥ b)", "relative_intensity": 11, "raman_active": true, "kinetic_energy": "N 88%", "motion": "stretches Al–N"}]}, "structure": {"cell": {"a": 11.581, "b": 3.387, "c": 8.254, "beta": 134.47}, "sites": [["Ba", "2a", 0, 0, 0], ["Mg", "2a", 0.1838, 0, 0.8214], ["Mg", "2a", 0.3785, 0, 0.5513], ["Al", "2a", 0.6459, 0, 0.4567], ["Al", "2a", 0.8155, 0, 0.1887], ["N", "2a", 0.2256, 0, 0.6176], ["N", "2a", 0.4151, 0, 0.2161], ["N", "2a", 0.6161, 0, 0.8714], ["N", "2a", 0.7601, 0, 0.357]], "relaxed_in": "r²SCAN", "starting_structure": "a calculated one, made by putting other elements into a structure from the Materials Project or the Crystallography Open Database and relaxing it with the learned potential PET-OMat"}, "ground_state": {"method": "r²SCAN", "program": "our DFT code", "energy_above_hull_meV_per_atom": 6, "magnetic_order": "none"}, "repeats": [{"of": "the infrared spectrum", "report": ["The force constants were calculated again, by displacements in VASP with r²SCAN, on the first calculation's structure, with no atom relaxed again. The highest mode lies at 739 cm⁻¹. The line at 593 cm⁻¹ moves to 596. The strengths rest on Born charges from finite fields in VASP with r²SCAN. The strongest line, at 596 cm⁻¹ and of symmetry A′, has 1260 km/mol for each formula unit. All the infrared modes together have 9188, or 79.54 km/mol for each Å³. The strongest has 14% of the whole spectrum's strength. The next, at 559 cm⁻¹, is 91% as strong as the strongest, so a small error could make them change places."]}], "notes_on_the_results": {"notes": ["The second strongest line, at 556 cm⁻¹, is 93% as strong as the strongest, so a small error could make them change places.", "The Born charges, as means over directions and each element's atoms, are 2.87 for Ba, 1.80 for Mg, 2.50 for Al and −2.86 for N. A line's dipole needn't follow from the mean Born charges, since their principal values run from −3.50 to −2.43 for N.", "The remaining notes are on the crystal's structure and ground state.", "The crystal lies 6 meV per atom above another structure of this formula, one from our own calculations in space group P4/m."]}, "run_times": {"this_property": ["Our DFT code, r²SCAN DFPT Γ-point phonons, permittivity and Born charges with their ground state (9 atoms, 144 k-points, further k-points of its own for the field's response): 28 s on 16 vCPUs (AMD EPYC)."]}}